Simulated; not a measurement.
{"property": "adsorption energy", "adsorbate": "Zn(acac)2", "adsorbate_name": "bis(acetylacetonato)zinc", "adsorbate_formula": "C10H14O4Zn", "surface": "bare Cu(111)", "series": ["Adsorption of compounds of Zn on bare Cu(111), changing the ligands", "Adsorption of the compounds M(acac)2 on bare Cu(111), changing the central atom M", "Adsorption of Zn(acac)2 on the metals, nitrides and oxides that meet in selective deposition, changing the surface"], "definition": "The energy of the slab with one adsorbate, less those of the relaxed clean slab and the free adsorbate, so that a negative one means binding. It has no zero-point, thermal or spin–orbit term.", "method": "Plane-wave PAW DFT, with a dipole correction and Gaussian smearing of 0.2 eV, extrapolated to none. r²SCAN+rVV10 relaxed the slabs at a cutoff of 570 eV with a shifted 2×2 mesh, and their energies are single points with a shifted 3×3 mesh. rev-vdW-DF2 and vdW-DF2 each relaxed the lowest structure and its references again, with no search of its own (so a looser form may be lower in it) and with the slab scaled to its own lattice, at 510 eV (570 for vdW-DF2). The free adsorbate is in a box, at Γ with 0.01 eV of smearing, relaxed from a conformer that the learned potential OrbMol chose. The DFT code's cutoffs are the middle of a smooth edge, and its single points have its search for lower electronic states. The slab's runs have no spin.", "slab": "The slab was cut from the bulk crystal, with 4 atomic layers. The lowest 2 are held at the bulk's places. Its pattern was then repeated in a wider cell. Its cell has 108 Cu, and one adsorbate on one side, which is 0.67 per nm².", "search": "The learned potential PET-MAD with D3 and another learned potential proposed poses from 240 starts and 64 further moves. DFT took a few steps in 10 trials, and went on to relax 4. The search was for the whole molecule, and didn't look for its reactions, whose products may lie much lower. Starts were put in contact, so a barrier may lie between the gas and a structure here.", "known_errors": "Against 16 measured energies of NH₃ and small organic molecules on Cu, Ag, Au and Pt, r²SCAN+rVV10 failed our check. It missed them by 0.22 eV on average (31% of their mean), always binding too strongly, and changes between like cases by 0.22 eV (42%). The other methods' errors in the energies were 11% in rev-vdW-DF2, 34% in vdW-DF2 and 55% in RPBE (4 cases). None of those adsorbates had Zn. Against the RPA on its own structures, on Cu, Ru, Mo and TiN, r²SCAN+rVV10 bound molecules more strongly by 0.42 eV on average (44%, in 38 cases), and atoms and radicals by 0.45 eV (12%, in 17). rev-vdW-DF2 did so by 21% and 13%. In 70 random cases, two searches that were at least as thorough as this one differed by over 0.05 eV in five (by up to 1.2 eV, or about 50%), and in a sixth only one of them found a minimum with the molecule whole. So a lower structure is missed in a few per cent or more. In 25 cases, 1.3 to 2 times the area moved the energy by 0.02 eV on average (1%), and 0.19 at most. On ten metallic faces two more held layers moved CO's and O's energies by 0.06 eV on average (2%), and by 0.13 at most.", "adsorption_energy_eV": {"r²SCAN+rVV10": -1.85, "rev-vdW-DF2": -1.25, "vdW-DF2": -0.72}, "agreement": "The 3 functionals agree on the sign. They span 1.13 eV, or 61% of r²SCAN+rVV10's value.", "log10_of_the_desorption_rate_per_s": {"about": "Only an estimate, which takes the binding energy for the barrier. Its prefactor of 1e16 per second is assumed, and could be off by two or three powers of ten. Each 0.1 eV of error in the energy is about another, and r²SCAN+rVV10 mostly binds too strongly, so the true rate is probably higher, and may lie outside the range. A reaction may come first.", "150 °C": {"r²SCAN+rVV10": -6, "range_over_the_functionals": [-6, 7]}, "300 °C": {"r²SCAN+rVV10": 0, "range_over_the_functionals": [0, 10]}}, "in_r²SCAN+rVV10": {"geometry": {"about": "A bond here is a distance within 0.4 Å of the sum of two covalent radii, or 0.3 Å with H.", "binding": "Its Zn is bonded to 2 Cu of the surface; 2 of its C are each bonded to 1 Cu of the surface.", "bonds_to_the_surface": {"adsorbate Zn (which had bonds to 4 O) to surface Cu": {"ang": [2.54, 2.54], "bond_index_ICOBI": [0.14, 0.14]}, "adsorbate C (which had bonds to 2 C and 1 H) to surface Cu": {"ang": [2.27, 2.28], "bond_index_ICOBI": [0.16, 0.16]}}, "height_of_its_lowest_Zn_over_the_outermost_Cu_ang": 2.16, "its_most_changed_bonds_free_and_adsorbed_ang": {"Zn–O": [[1.93, 2.099], [1.931, 2.092], [1.93, 2.032], [1.93, 2.03]], "C–C": [[1.403, 1.437], [1.402, 1.436], [1.402, 1.436], [1.403, 1.435]], "C–O": [[1.273, 1.256], [1.273, 1.256], [1.273, 1.256], [1.273, 1.257]]}, "largest_move_in_the_slab_but_for_H_ang": {"Cu": 0.21}, "shortest_distance_to_its_periodic_images_ang": 4.0}, "parts_of_the_energy_eV": {"straining_the_slab": 0.21, "straining_the_adsorbate": 1.72, "between_its_periodic_images_without_the_slab": -0.02, "joining_the_two_in_those_shapes": -3.76}, "rVV10's_term_within_the_whole_eV": -1.18, "bader_charges_e": {"net_on_the_adsorbate's_atoms": -0.21, "at_its_closest_bonds_before_and_after": {"adsorbate Zn (which had bonds to 4 O)": [1.39, 1.13], "adsorbate C (which had bonds to 2 C and 1 H)": [-0.07, -0.18], "surface Cu": [-0.03, -0.06]}}, "dipole_of_the_free_adsorbate_debye": 0.01, "work_function_clean_and_covered_eV": [4.94, 4.06], "d_band_centre_of_the_clean_site_from_the_fermi_level_eV": {"Cu": -2.6}, "other_relaxed_structures": [{"binding": "Its Zn is bonded to 3 Cu of the surface; 1 of its O is bonded to 3 Cu of the surface. Within the adsorbate 1 Zn–O bond opened.", "closest_bonds": ["adsorbate Zn (which had bonds to 4 O) to surface Cu, 2.50 Å", "adsorbate Zn (which had bonds to 4 O) to surface Cu, 2.54 Å"], "energy_from_the_same_zero_eV": -1.71}], "structure": {"about": "In Å, from the slab's nearest atom, with z along the outward normal.", "cell_ang": [[13.081, 0.0, 0.0], [-6.541, 11.329, 0.0], [0.0, 0.0, 30.0]], "adsorbate": ["Zn -3.28 0.60 1.95", "C -0.28 -2.42 2.95", "C -0.92 -1.13 2.54", "O -2.17 -1.07 2.54", "C -0.06 0.00 2.27", "C -0.51 1.32 2.62", "C 0.52 2.33 3.02", "O -1.71 1.67 2.68", "H 0.72 -2.54 2.52", "H -0.19 -2.42 4.04", "H -0.91 -3.26 2.66", "H 1.00 -0.18 2.43", "H 1.52 2.09 2.64", "H 0.57 2.35 4.12", "H 0.22 3.32 2.69", "C -6.27 3.66 2.93", "C -5.64 2.36 2.52", "O -4.39 2.30 2.49", "C -6.50 1.24 2.27", "C -6.06 -0.08 2.62", "C -7.10 -1.09 3.02", "O -4.86 -0.44 2.69", "H -7.28 3.78 2.52", "H -6.35 3.67 4.02", "H -5.64 4.50 2.63", "H -7.56 1.42 2.42", "H -8.09 -0.85 2.64", "H -7.14 -1.12 4.12", "H -6.80 -2.09 2.68"], "nearest_atoms_of_the_slab": ["Cu 0.00 0.00 0.00", "Cu -6.58 1.24 -0.01", "Cu -2.21 1.26 -0.26", "Cu -4.37 -0.03 -0.25", "Cu -4.35 2.52 -0.17", "Cu -2.23 -1.26 -0.18", "Cu -6.56 3.78 -0.24", "Cu -0.01 -2.54 -0.24", "Cu -6.57 -1.29 -0.25", "Cu -0.01 2.53 -0.25", "Cu 2.18 1.27 -0.22", "Cu -8.76 -0.02 -0.22", "Cu 2.17 -1.28 -0.22", "Cu -8.76 2.52 -0.22", "Cu -4.37 5.04 -0.21", "Cu -2.20 -3.79 -0.22", "Cu 2.17 -3.79 -0.21", "Cu -8.74 5.03 -0.21", "Cu -6.56 -3.79 -0.21", "Cu -0.02 5.04 -0.21", "Cu -8.74 -2.53 -0.21", "Cu 2.17 3.78 -0.21", "Cu -6.56 6.29 -0.21", "Cu -4.39 -2.55 -0.21", "Cu -2.19 3.78 -0.21"]}}, "as_the_other_functionals_relaxed_it": {"rev-vdW-DF2": {"lattice_longer_by_percent": 1.3, "bond_from_its_Zn_to_Cu_ang": 2.58}, "vdW-DF2": {"lattice_longer_by_percent": 5.4, "binding": "Its Zn is near enough to the surface's Cu for a long or partial bond.", "distance_from_its_Zn_to_Cu_ang": 2.98}}, "orbital_levels_from_the_vacuum_eV": {"about": "An empty level within 1.2 eV of the vacuum is left out.", "r²SCAN+rVV10": {"free_adsorbate": {"highest_filled": -5.71, "lowest_empty": -2.02}}}, "runs_below": "They are those on the slab with its adsorbate, and any that ran out of memory. The references' had like inputs, and are left out with their warnings. The first steps were stopped after six on purpose, which the DFT code can call a failure.", "run_times": ["relaxations with a learned potential, and not DFT (137 atoms): 55 s on one shared H100.", "search for poses with the learned potential PET-MAD-S 1.6.0 and D3 (137 atoms): 2,707 s on 16 vCPUs (AMD EPYC).", "r²SCAN+rVV10 first steps from several poses in the DFT code, 3 runs (137 atoms): 1,908 to 3,162 s each on 8 vCPUs (AMD EPYC).", "r²SCAN+rVV10 relaxation, 4 runs (137 atoms): 211 to 2,795 s each on 8 vCPUs (AMD EPYC, Intel Xeon).", "r²SCAN+rVV10 single point, 2 runs (137 atoms): 607 to 1,610 s each on 16 vCPUs (AMD EPYC).", "rev-vdW-DF2 relaxation (137 atoms): 771 s on 8 vCPUs (AMD EPYC).", "rev-vdW-DF2 single point (137 atoms): 89 s on 32 vCPUs (AMD EPYC).", "run in the DFT code that needed more memory: 150 s on 8 vCPUs (AMD EPYC).", "vdW-DF2 relaxation (137 atoms): 544 s on 16 vCPUs (AMD EPYC).", "vdW-DF2 single point (137 atoms): 109 s on 32 vCPUs (AMD EPYC)."]}